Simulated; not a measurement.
{"formula": "Ga3AlAs4", "space_group": "P-43m", "property": "a dopant's or impurity's charge states, levels and formation energy", "of": {"defect": "Pt on Al's site"}, "series": ["Guests on Al's site in Ga3AlAs4 (P-43m)", "Pt on Al's site in different crystals"], "results": {"r²SCAN": {"method": {"name": "r²SCAN supercell at one k-point, searched from several starting structures in PBEsol, corrected for its size, and set against HSE06's band edges, with the energies of the states that are stable or nearly so from a larger supercell of 96 atoms at four k-points", "program": "VASP 6.6.1 for the supercells and the alignment of the band edges, and our DFT code for the host's permittivities, gap in HSE06 and competing phases, with our own scripts for the search, the relaxations and the size correction", "known_error": "As it's run here, against 33 measured levels of 4d and 5d metals on a site (21 in Si or Ge), this method was 0.18 eV off on average, or 14% of the gap (35% at worst), and mostly too high, where guessing mid-gap is 26% off. Any that it didn't find in the gap (5) count as at its edge. That passed our mark. The tests of the method as it's run here weren't blind: the calculation, and our rules for which values count, were refined after results on those cases had been seen, though nothing was fitted to them. Formation energies were checked only for 8 interstitial 3d metals in Si, and were 0.43 eV (16%) from measured ones on average, and mostly too low.", "formation_energies": "They are VASP's, all raised by 0.02 eV, which is our DFT code's difference from it on single points at a charge of 0, each with its own elements. That is because VASP's PAW files here are lighter."}, "values": {"host_band_gap_in_HSE06_eV": 1.67, "stable_charges": [2, 1, 0, -1, -2], "transition_levels": [{"charges": "+2/+1", "above_valence_band_eV": 0.09, "below_conduction_band_eV": 1.59}, {"charges": "+1/0", "above_valence_band_eV": 0.45, "below_conduction_band_eV": 1.22}, {"charges": "0/-1", "above_valence_band_eV": 0.85, "below_conduction_band_eV": 0.82}, {"charges": "-1/-2", "above_valence_band_eV": 1.3, "below_conduction_band_eV": 0.37}], "formation_energy_with_fermi_level_at_valence_band_top_eV": {"+3": 2.63, "+2": 2.1, "+1": 2.19, "0": 2.63, "-1": 3.48, "-2": 4.78, "-3": 6.56}, "formation_energy_with_fermi_level_in_mid_gap_eV": 2.63, "growth_for_these_energies": {"favours_the_defect": "most", "chemical_potentials_from_elements_at_0_K_eV": {"Pt": -1.24, "Al": -0.98}, "in_equilibrium_with": ["solid PtAs₂ from the Materials Project", "solid AlAs from the Materials Project", "solid PtAl from the Materials Project"]}, "unpaired_electrons": {"+2": 1, "+1": null, "0": null, "-1": null, "-2": 1}, "capture_of_a_carrier": {"check_of_the_relaxation_energy": {"method": "r²SCAN in VASP, on its own structures, corrected for each cell's size", "in_the_first_supercell_at_one_k_point_eV": 0.19, "in_96_atoms_with_four_k_points_eV": 0.08, "note": "With those four the defect's level is a partly filled band, which can hide a real Jahn–Teller distortion, so that cell's value may itself be too low."}, "doubt": "In r²SCAN a larger supercell with four k-points makes the relaxation energy 58% lower. With those four the defect's level is a partly filled band, which can hide a real Jahn–Teller distortion, so that cell's value may itself be too low. Neither cell's value is known to be right. This capture's own is the first cell's, so it and the distance, Huang–Rhys factor, barrier and emission that go with it can't be trusted. The zero-phonon line doesn't depend on it.", "charge_before": -1, "captures": "hole", "zero_phonon_line_eV": 0.85, "relaxation_energy_eV": 0.19, "mean_phonon_energy_meV": 19, "huang_rhys_factor": null, "classical_barrier_to_nonradiative_capture_eV": null, "emission_peak_if_radiative_eV": null, "emission_width_at_300_K_eV": null}}, "bader_charges": {"method": "Bader's partition of r²SCAN's density in our DFT code, on VASP's structures and spins, in units of e. They are usually much smaller than formal charges.", "by_the_cell's_charge": {"+2": {"guest": -0.3, "atom_that_it_replaces": 2.1, "nearest_neighbours": [{"element": "As", "count": 4, "mean_charge": -0.36, "in_the_perfect_crystal": -1.1}]}, "+1": {"guest": -0.32, "atom_that_it_replaces": 2.1, "nearest_neighbours": [{"element": "As", "count": 4, "mean_charge": -0.41, "in_the_perfect_crystal": -1.1}]}, "0": {"guest": -0.34, "atom_that_it_replaces": 2.1, "nearest_neighbours": [{"element": "As", "count": 4, "mean_charge": -0.47, "in_the_perfect_crystal": -1.1}]}, "−1": {"guest": -0.42, "atom_that_it_replaces": 2.1, "nearest_neighbours": [{"element": "As", "count": 4, "mean_charge": -0.5, "in_the_perfect_crystal": -1.1}]}, "−2": {"guest": -0.49, "atom_that_it_replaces": 2.1, "nearest_neighbours": [{"element": "As", "count": 4, "mean_charge": -0.53, "in_the_perfect_crystal": -1.1}]}}}, "second_code": {"method": "Our DFT code repeated the stable states in r²SCAN as single points on VASP's structures and spins, with its own PAW files and its own energies of the elements. It then searched each for a lower electronic state, with the spin free and the atoms held. The structures, the band edges, any change in a larger supercell and any hydrogen-like estimate are taken from the first calculation, so those aren't checked.", "levels_above_valence_band": {"(+2/+1)": {"VASP_eV": 0.09, "dft_eV": 0.09, "difference_as_percent_of_the_gap": 0.4}, "(+1/0)": {"VASP_eV": 0.45, "dft_eV": 0.45, "difference_as_percent_of_the_gap": 0.1}, "(0/−1)": {"VASP_eV": 0.85, "dft_eV": 0.85, "difference_as_percent_of_the_gap": 0.2}, "(−1/−2)": {"VASP_eV": 1.3, "dft_eV": 1.3, "difference_as_percent_of_the_gap": 0.1}}, "formation_energy_from_the_elements_in_mid_gap": {"VASP_eV": 2.35, "dft_eV": 2.38, "difference_as_percent": 1.0}, "search_by_charge": {"+2": "It found no state more than 0.05 eV lower.", "+1": "It found no state more than 0.05 eV lower.", "0": "It found no state more than 0.05 eV lower.", "−1": "It found no state more than 0.05 eV lower.", "−2": "It found no state more than 0.05 eV lower."}}, "g0w0": {"method": "Our DFT code ran G₀W₀ from r²SCAN, without spin–orbit coupling, on the host's own cell, with a k-mesh of 3×3×3, and on the defect's closed shells, with the supercell's 48 sites and one k-point. A closed shell's quasiparticle gives the level with the atoms held, and our own code corrects that for the cell's size, taking its charge as a point. VASP's energy of the relaxation that follows is added where an electron leaves, and subtracted where one arrives. A level that takes several electrons at once is the mean of its steps. These levels weren't converged in the cell's size or checked against measurements, and a d or f level can depend strongly on the functional from which G₀W₀ starts.", "host's_gap_eV": 1.76, "levels": {"(+2/+1)": {"r²SCAN's_level_as_percent_of_HSE06's_gap": 5, "doubt": "Our DFT code warned of this quasiparticle, or it mixes several of r²SCAN's orbitals.", "G₀W₀'s_level_above_its_valence_band_eV": 0.17, "as_percent_of_its_gap": 9, "steps": [{"from_charge": 1, "to_charge": 2, "G₀W₀'s_level_with_the_atoms_held_eV": -0.28, "r²SCAN's_relaxation_energy_eV": 0.17, "change_in_a_larger_supercell_eV": 0.28}]}, "(+1/0)": {"r²SCAN's_level_as_percent_of_HSE06's_gap": 27, "G₀W₀'s_level_above_its_valence_band_eV": 0.49, "as_percent_of_its_gap": 28, "steps": [{"from_charge": 1, "to_charge": 0, "G₀W₀'s_level_with_the_atoms_held_eV": 0.41, "r²SCAN's_relaxation_energy_eV": 0.11, "change_in_a_larger_supercell_eV": 0.18}]}, "(0/−1)": {"r²SCAN's_level_as_percent_of_HSE06's_gap": 51, "G₀W₀'s_level_above_its_valence_band_eV": 0.88, "as_percent_of_its_gap": 50, "steps": [{"from_charge": -1, "to_charge": 0, "G₀W₀'s_level_with_the_atoms_held_eV": 0.62, "r²SCAN's_relaxation_energy_eV": 0.19, "change_in_a_larger_supercell_eV": 0.08}]}, "(−1/−2)": {"r²SCAN's_level_as_percent_of_HSE06's_gap": 78, "G₀W₀'s_level_above_its_valence_band_eV": 1.45, "as_percent_of_its_gap": 82, "steps": [{"from_charge": -1, "to_charge": -2, "G₀W₀'s_level_with_the_atoms_held_eV": 1.68, "r²SCAN's_relaxation_energy_eV": 0.18, "change_in_a_larger_supercell_eV": -0.05}]}}}}, "HSE06": {"method": {"name": "HSE06 supercell at one k-point, with the atoms relaxed from where r²SCAN left them after a search in PBEsol, and corrected for its size, with r²SCAN's changes of energy in a larger supercell of 96 atoms at four k-points", "program": "Our DFT code, after the semilocal runs in VASP 6.6.1, with our own scripts for the search, the relaxations and the size correction", "known_error": "As it's run here, against 33 measured levels of 4d and 5d metals on a site (21 in Si or Ge), this method was 0.12 eV off on average, or 10% of the gap (32% at worst), and mostly too high, where guessing mid-gap is 26% off. Any that it didn't find in the gap (6) count as at its edge. That passed our mark. The tests of the method as it's run here weren't blind: the calculation, and our rules for which values count, were refined after results on those cases had been seen, though nothing was fitted to them."}, "values": {"host_band_gap_eV": 1.67, "stable_charges": [1, 0, -1, -2], "transition_levels": [{"charges": "+1/0", "above_valence_band_eV": 0.39, "below_conduction_band_eV": 1.28}, {"charges": "0/-1", "above_valence_band_eV": 0.8, "below_conduction_band_eV": 0.88}, {"charges": "-1/-2", "above_valence_band_eV": 1.34, "below_conduction_band_eV": 0.33}], "capture_of_a_carrier": {"check_of_the_relaxation_energy": {"method": "r²SCAN in VASP, on its own structures, corrected for each cell's size", "in_the_first_supercell_at_one_k_point_eV": 0.16, "in_96_atoms_with_four_k_points_eV": 0.16}, "charge_before": 0, "captures": "electron", "zero_phonon_line_eV": 0.88, "relaxation_energy_eV": 0.17, "mean_phonon_energy_meV": 20, "huang_rhys_factor": 8.4, "classical_barrier_to_nonradiative_capture_eV": 0.74, "emission_peak_if_radiative_eV": 0.71, "emission_width_at_300_K_eV": 0.23}}}, "DD-RSH-CAM": {"method": {"name": "DD-RSH-CAM supercell at one k-point, with the atoms relaxed from where r²SCAN left them after a search in PBEsol, and corrected for its size, with r²SCAN's changes of energy in a larger supercell of 96 atoms at four k-points", "program": "Our DFT code, after the semilocal runs in VASP 6.6.1, with our own scripts for the search, the relaxations and the size correction", "known_error": "As it's run here, against 31 measured levels of 4d and 5d metals on a site (21 in Si or Ge), this method was 0.17 eV off on average, or 13% of the gap (32% at worst), and mostly too high, where guessing mid-gap is 25% off. Any that it didn't find in the gap (6) count as at its edge. That passed our mark. It gave no value for 2 more. The tests of the method as it's run here weren't blind: the calculation, and our rules for which values count, were refined after results on those cases had been seen, though nothing was fitted to them."}, "values": {"host_band_gap_eV": 1.89, "stable_charges": [2, 1, 0, -1, -2], "transition_levels": [{"charges": "+2/+1", "above_valence_band_eV": 0.0, "below_conduction_band_eV": 1.89}, {"charges": "+1/0", "above_valence_band_eV": 0.44, "below_conduction_band_eV": 1.46}, {"charges": "0/-1", "above_valence_band_eV": 0.84, "below_conduction_band_eV": 1.05}, {"charges": "-1/-2", "above_valence_band_eV": 1.38, "below_conduction_band_eV": 0.51}], "capture_of_a_carrier": {"check_of_the_relaxation_energy": {"method": "r²SCAN in VASP, on its own structures, corrected for each cell's size", "in_the_first_supercell_at_one_k_point_eV": 0.16, "in_96_atoms_with_four_k_points_eV": 0.16}, "charge_before": 0, "captures": "electron", "zero_phonon_line_eV": 1.05, "relaxation_energy_eV": 0.17, "mean_phonon_energy_meV": 20, "huang_rhys_factor": 8.4, "classical_barrier_to_nonradiative_capture_eV": 1.11, "emission_peak_if_radiative_eV": 0.88, "emission_width_at_300_K_eV": 0.23}}}}, "agreement": "The functionals r²SCAN, HSE06 and DD-RSH-CAM agree that this defect can turn positive (a donor level) or negative (an acceptor level), but not on its charges: in r²SCAN and DD-RSH-CAM it is stable at a charge of +2, +1, 0, −1 and −2; in HSE06 at +1, 0, −1 and −2. A level counts here however deep it is, and needn't dope the crystal. Of the levels that can be compared, (0/−1) differs most: r²SCAN, HSE06 and DD-RSH-CAM put it 51%, 48% and 44% of the way up their gaps, and differ by 7% of the gap. These results aren't independent: the hybrids start from r²SCAN's structures and spins, or from each other's, and try no other charge, and r²SCAN takes HSE06's band edges.", "formation_energy_from_the_elements_in_mid_gap": {"about": "The guest comes from its element at 0 K, and any atom that it replaces returns to its own, so no compound limits their chemical potentials. The Fermi level is in the middle of HSE06's gap, and each method has its own lowest charge there. The elements have r²SCAN's structures and magnetic orders in each method, but for weak moments and moves worth under 0.05 eV, and any change that r²SCAN found in a larger supercell is added in each. Unless it's noted otherwise, the r²SCAN and rev-vdW-DF2 values are VASP's, shifted by our DFT code's difference from it on single points in r²SCAN. The HSE06 value comes from the same code and supercells as its levels, with no dispersion forces. The rev-vdW-DF2 value comes from single points in VASP on r²SCAN's structures and spins, at each charge within 0.5 eV of the lowest in r²SCAN. HSE06's and rev-vdW-DF2's formation energies haven't been checked against measurements. The charge in mid-gap is 0 in r²SCAN, −1 in HSE06, −1 in rev-vdW-DF2. HSE06's value rests on elemental Pt, and a hybrid is poorly suited to a metal with partly filled d bands.", "r²SCAN": {"program": "VASP, shifted towards our DFT code", "charge": 0, "energy_eV": 2.38}, "HSE06": {"program": "our DFT code", "charge": -1, "energy_eV": 2.24, "by_charge_with_fermi_level_at_valence_band_top_eV": {"+1": 1.88, "0": 2.27, "−1": 3.07, "−2": 4.41}}, "rev-vdW-DF2": {"program": "VASP, shifted towards our DFT code", "charge": -1, "energy_eV": 2.21}, "agreement": {"on_the_sign": "they agree", "spread_eV": 0.17, "spread_as_percent_of_the_mean_size": 7}}, "explaining_quantities": {"about": "These are for the first supercell, and the charges that came out stable, except those whose energy is only an estimate. Each functional relaxes from the last one's structure, and stops once it's predicted to gain under 8 meV more (16 in r²SCAN, after its first step), so distances may be a few hundredths of an Å off its own minimum, or still the last one's. One k-point can split bonds that should be equal, by as much as 6% for a soft centre in a narrow gap, and so a splitting of that size doesn't show a real distortion. A guest's move off its site may be false too. Orbitals are Kohn–Sham ones at the supercell's one k-point, which misses the band edges, and count from that functional's own valence-band top with no correction for the cell's charge, so they aren't transition levels. The nearest atoms needn't all be bonded.", "host_band_edges_on_r²SCAN's_structure_with_the_mean_potentials_aligned": {"r²SCAN": {"valence_band_top_eV": 0.0, "conduction_band_bottom_eV": 1.28}, "HSE06": {"valence_band_top_eV": -0.18, "conduction_band_bottom_eV": 1.49}}, "host_static_permittivity_in_r²SCAN_principal_values": [12.6, 12.6, 12.6], "r²SCAN": {"moments_and_shares": "within VASP's atomic spheres", "nearest_atoms_of_the_replaced_atom_Å": {"As": [2.45, 2.45, 2.45, 2.45]}, "by_charge": {"+2": {"nearest_atoms_Å": {"As": [2.42, 2.43, 2.43, 2.43]}, "guest_off_its_site_Å": 0.07, "largest_move_of_a_host_atom_Å": 0.1, "the_cell's_moment_μB": 1, "moment_on_the_guest_μB": 0.23, "highest_filled_orbital": {"eV": -0.28, "percent_on_the_guest": 28}, "lowest_empty_orbital": {"eV": 0.04, "percent_on_the_guest": 34}}, "+1": {"is_settled": false, "nearest_atoms_Å": {"As": [2.4, 2.41, 2.45, 2.45]}, "guest_off_its_site_Å": 0.2, "largest_move_of_a_host_atom_Å": 0.21, "the_cell's_moment_μB": 0, "highest_filled_orbital": {"eV": -0.14, "percent_on_the_guest": 31}, "lowest_empty_orbital": {"eV": 0.26, "percent_on_the_guest": 36}}, "0": {"is_settled": false, "nearest_atoms_Å": {"As": [2.41, 2.41, 2.46, 2.46]}, "guest_off_its_site_Å": 0.18, "largest_move_of_a_host_atom_Å": 0.2, "the_cell's_moment_μB": 1, "moment_on_the_guest_μB": 0.31, "highest_filled_orbital": {"eV": 0.12, "percent_on_the_guest": 35}, "lowest_empty_orbital": {"eV": 0.58, "percent_on_the_guest": 43}}, "-1": {"is_settled": false, "nearest_atoms_Å": {"As": [2.42, 2.42, 2.43, 2.43]}, "guest_off_its_site_Å": 0.0, "largest_move_of_a_host_atom_Å": 0.2, "the_cell's_moment_μB": 0, "highest_filled_orbital": {"eV": 0.37, "percent_on_the_guest": 41}, "lowest_empty_orbital": {"eV": 0.95, "percent_on_the_guest": 42}}, "-2": {"nearest_atoms_Å": {"As": [2.42, 2.42, 2.42, 2.42]}, "guest_off_its_site_Å": 0.01, "largest_move_of_a_host_atom_Å": 0.12, "the_cell's_moment_μB": 1, "moment_on_the_guest_μB": 0.34, "highest_filled_orbital": {"eV": 0.75, "percent_on_the_guest": 42}, "lowest_empty_orbital": {"eV": 1.16, "percent_on_the_guest": 47}}}}, "HSE06": {"moments_and_shares": "Hirshfeld's and Voronoi's, in our DFT code", "nearest_atoms_of_the_replaced_atom_Å": {"As": [2.45, 2.45, 2.45, 2.45]}, "by_charge": {"+1": {"nearest_atoms_Å": {"As": [2.4, 2.4, 2.44, 2.44]}, "guest_off_its_site_Å": 0.23, "largest_move_of_a_host_atom_Å": 0.23, "the_cell's_moment_μB": 0, "highest_filled_orbital": {"eV": -0.29, "percent_on_the_guest": 16}, "lowest_empty_orbital": {"eV": 0.61, "percent_on_the_guest": 26}}, "0": {"nearest_atoms_Å": {"As": [2.4, 2.4, 2.45, 2.45]}, "guest_off_its_site_Å": 0.21, "largest_move_of_a_host_atom_Å": 0.22, "the_cell's_moment_μB": 1, "moment_on_the_guest_μB": 0.35, "highest_filled_orbital": {"eV": 0.05, "percent_on_the_guest": 22}, "lowest_empty_orbital": {"eV": 0.93, "percent_on_the_guest": 31}}, "-1": {"nearest_atoms_Å": {"As": [2.42, 2.42, 2.42, 2.42]}, "guest_off_its_site_Å": 0.0, "largest_move_of_a_host_atom_Å": 0.22, "the_cell's_moment_μB": 0, "highest_filled_orbital": {"eV": 0.26, "percent_on_the_guest": 26}, "lowest_empty_orbital": {"eV": 1.39, "percent_on_the_guest": 29}}, "-2": {"no_atom_moved_in_this_functional": true, "nearest_atoms_Å": {"As": [2.42, 2.42, 2.42, 2.42]}, "guest_off_its_site_Å": 0.01, "largest_move_of_a_host_atom_Å": 0.12, "the_cell's_moment_μB": 1, "moment_on_the_guest_μB": 0.41, "highest_filled_orbital": {"eV": 0.72, "percent_on_the_guest": 28}, "lowest_empty_orbital": {"eV": 1.63, "percent_on_the_guest": 34}}}}, "DD-RSH-CAM": {"moments_and_shares": "Hirshfeld's and Voronoi's, in our DFT code", "nearest_atoms_of_the_replaced_atom_Å": {"As": [2.45, 2.45, 2.45, 2.45]}, "by_charge": {"+2": {"nearest_atoms_Å": {"As": [2.41, 2.42, 2.42, 2.42]}, "guest_off_its_site_Å": 0.08, "largest_move_of_a_host_atom_Å": 0.12, "the_cell's_moment_μB": 1, "moment_on_the_guest_μB": 0.25, "highest_filled_orbital": {"eV": -0.38, "percent_on_the_guest": 14}, "lowest_empty_orbital": {"eV": 0.39, "percent_on_the_guest": 22}}, "+1": {"nearest_atoms_Å": {"As": [2.4, 2.4, 2.43, 2.43]}, "guest_off_its_site_Å": 0.24, "largest_move_of_a_host_atom_Å": 0.25, "the_cell's_moment_μB": 0, "highest_filled_orbital": {"eV": -0.29, "percent_on_the_guest": 15}, "lowest_empty_orbital": {"eV": 0.71, "percent_on_the_guest": 24}}, "0": {"nearest_atoms_Å": {"As": [2.4, 2.4, 2.45, 2.45]}, "guest_off_its_site_Å": 0.22, "largest_move_of_a_host_atom_Å": 0.23, "the_cell's_moment_μB": 1, "moment_on_the_guest_μB": 0.36, "highest_filled_orbital": {"eV": 0.05, "percent_on_the_guest": 20}, "lowest_empty_orbital": {"eV": 1.04, "percent_on_the_guest": 30}}, "-1": {"nearest_atoms_Å": {"As": [2.41, 2.41, 2.42, 2.42]}, "guest_off_its_site_Å": 0.0, "largest_move_of_a_host_atom_Å": 0.23, "the_cell's_moment_μB": 0, "highest_filled_orbital": {"eV": 0.24, "percent_on_the_guest": 23}, "lowest_empty_orbital": {"eV": 1.5, "percent_on_the_guest": 28}}, "-2": {"nearest_atoms_Å": {"As": [2.42, 2.42, 2.42, 2.42]}, "guest_off_its_site_Å": 0.01, "largest_move_of_a_host_atom_Å": 0.12, "the_cell's_moment_μB": 1, "moment_on_the_guest_μB": 0.42, "highest_filled_orbital": {"eV": 0.7, "percent_on_the_guest": 25}, "lowest_empty_orbital": {"eV": 1.74, "percent_on_the_guest": 33}}}}}, "structure": {"host": {"relaxed_in": "r²SCAN", "relaxed_by": "our DFT code", "cell": {"a": 5.671}, "sites": [["Ga", "3c", 0, 0.5, 0.5], ["Al", "1a", 0, 0, 0], ["As", "4e", 0.2498, 0.2498, 0.2498]], "starting_structure": "an ordered model of a disordered alloy, made by putting other elements into a structure from the Materials Project or the Crystallography Open Database and relaxing it with the learned potential PET-OMat"}, "defect_in_r²SCAN": {"supercell_vectors_Å": [[-5.671, -5.671, 5.671], [-5.671, 5.671, 5.671], [-5.671, 0.0, -11.342]], "the_16_nearest_atoms_from_the_guest_by_charge_Å": {"+2": [["As", 1.48, -1.28, -1.42], ["As", -1.48, -1.28, 1.43], ["As", 1.41, 1.43, 1.37], ["As", -1.42, 1.43, -1.36], ["Ga", 0.06, -2.73, 2.81], ["Ga", -0.06, -2.73, -2.82], ["Ga", -2.86, -2.75, -0.04], ["Ga", 2.87, -2.76, 0.04], ["Ga", 0.04, 2.88, -2.82], ["Ga", -0.03, 2.88, 2.82], ["Ga", -2.87, 0.0, -2.84], ["Ga", 2.87, 0.0, 2.84], ["Ga", 2.86, 2.9, -0.06], ["Ga", -2.86, 2.91, 0.06], ["Ga", -2.89, 0.12, 2.89], ["Ga", 2.89, 0.11, -2.89]], "+1, not settled": [["As", 1.56, -1.09, -1.47], ["As", -1.56, -1.07, 1.49], ["As", 1.38, 1.52, 1.34], ["As", -1.4, 1.52, -1.32], ["Ga", -0.02, -2.55, -2.79], ["Ga", 0.01, -2.55, 2.81], ["Ga", -2.87, -2.58, 0.01], ["Ga", 2.87, -2.59, 0.02], ["Ga", -2.86, 0.15, -2.82], ["Ga", 2.85, 0.15, 2.84], ["Ga", 0.02, 2.98, -2.78], ["Ga", -0.02, 2.98, 2.8], ["Ga", 2.83, 3.01, -0.03], ["Ga", -2.84, 3.01, 0.06], ["Ga", 2.95, 0.24, -2.93], ["Ga", -2.95, 0.24, 2.95]], "0, not settled": [["As", 1.52, -1.1, -1.51], ["As", -1.53, -1.09, 1.51], ["As", -1.41, 1.46, -1.39], ["As", 1.4, 1.46, 1.4], ["Ga", 0.0, -2.57, -2.82], ["Ga", -0.01, -2.57, 2.82], ["Ga", 2.83, -2.57, -0.01], ["Ga", -2.84, -2.57, 0.02], ["Ga", 0.0, 2.94, -2.8], ["Ga", -2.87, 0.16, -2.86], ["Ga", 2.87, 0.15, 2.87], ["Ga", 0.0, 2.94, 2.8], ["Ga", 2.81, 2.94, -0.01], ["Ga", -2.81, 2.94, 0.01], ["Ga", 2.95, 0.19, -2.94], ["Ga", -2.96, 0.2, 2.95]], "-1, not settled": [["As", 1.48, -1.24, -1.46], ["As", -1.46, -1.24, 1.47], ["As", 1.47, 1.23, 1.48], ["As", -1.47, 1.24, -1.48], ["Ga", 2.8, 2.72, 0.03], ["Ga", -2.8, 2.72, -0.03], ["Ga", -0.02, 2.72, -2.8], ["Ga", -2.8, -2.73, 0.03], ["Ga", 0.03, 2.73, 2.81], ["Ga", 0.03, -2.74, -2.81], ["Ga", 2.82, -2.73, -0.02], ["Ga", -0.02, -2.74, 2.81], ["Ga", -2.92, -0.01, -2.93], ["Ga", 2.92, -0.01, 2.94], ["Ga", 2.95, -0.03, -2.92], ["Ga", -2.94, -0.03, 2.92]], "-2": [["As", 1.43, -1.33, -1.42], ["As", -1.43, -1.33, 1.43], ["As", -1.44, 1.31, -1.44], ["As", 1.43, 1.31, 1.45], ["Ga", 2.8, 2.76, 0.05], ["Ga", -2.8, 2.77, -0.05], ["Ga", -0.04, 2.77, -2.81], ["Ga", 0.04, 2.77, 2.81], ["Ga", -2.82, -2.79, 0.05], ["Ga", 0.05, -2.79, -2.82], ["Ga", 2.82, -2.79, -0.05], ["Ga", -0.06, -2.79, 2.83], ["Ga", -2.87, 0.03, -2.88], ["Ga", 2.89, -0.07, -2.86], ["Ga", 2.87, 0.03, 2.89], ["Ga", -2.89, -0.06, 2.86]]}}}, "notes": {"on all the methods": ["Charges from +3 to −3 were calculated, in a supercell of 48 atoms whose images lie 9.8 Å apart. There, at one mean-value k-point, away from Γ, VASP relaxed 74 defect structures with PBEsol, and then, with r²SCAN, the best at each charge that the defect held. A relaxation stops, often at its first step in the second functional, once it is predicted to gain under 4 meV more in the first or 8 meV in the second (16 after its first step), and that gain is counted. One that runs out of steps may have up to 50 meV left. The size correction (after Kumagai and Oba) uses a static permittivity of 12.6. Of the structures in PBEsol, 48 began from random distortions, at charges of +2, +1, 0, −1, −2 and −3. Where PBEsol left other forms near the best there, the lowest few were relaxed in r²SCAN too. That stage found no clearly lower state that is counted.", "Only the nearest neighbours are listed, so longer bonds may be left out.", "Every value leaves out spin–orbit coupling, which in r²SCAN narrows the host's gap by 0.10 eV (8%). It is strong in the 5d shell of Pt, so any level or spin that involves that shell is less sure.", "The host was relaxed with its symmetry kept. On a coarser k-mesh that both codes took, VASP's gap with the supercell's PAW files differs from our DFT code's in HSE06 by −0.017 eV (−1.0%), and in DD-RSH-CAM by −0.084 eV (−4.5%). The conduction-band bottom is set by our DFT code's gap, so depths below it from VASP's cells would change by as much against VASP's own.", "DD-RSH-CAM's share of exact exchange comes from the electronic permittivity in r²SCAN, and wasn't made self-consistent. Fitted to the screening in the random-phase approximation on r²SCAN's bands, its inverse range is 1.20 Å⁻¹.", "The search can still miss a lower structure. In 91 settled defects of a random sample, twelve further random starting structures at each charge that they held lowered the least energy at some Fermi level by over 0.1 eV in 11, in r²SCAN's first supercell. The median of those falls was 0.4 eV (17% of the gap), and the largest 1.9 eV. Counting unstable charges too, 27 of 424 states fell by over 0.1 eV. This record's values include no such further random structures.", "To scale any error here, 0.1 eV is 6% of this crystal's gap in HSE06. The tests and other runs of ours that the methods' notes cite mostly used earlier builds of the programs."], "on r²SCAN": ["Aligned by the mean electrostatic potential, HSE06's valence-band top lies 0.18 eV below r²SCAN's, and its conduction-band bottom 0.21 eV above r²SCAN's, whose gap is 1.28 eV with the supercell's settings. Unless it is said below, a deep level stays put while those edges move, so its depth changes by that edge's shift.", "With r²SCAN, VASP also relaxed the states that are stable or nearly so in a larger supercell, of 96 atoms whose images lie 13.9 Å apart, and corrected them likewise. That changed their energies by −0.50 eV at +2, −0.22 eV at +1, −0.04 eV at 0, +0.04 eV at −1, −0.01 eV at −2 and +0.03 eV at −3. In that cell they and the perfect crystal were last relaxed with four k-points in place of one, which by itself changed their energies by up to 0.16 eV. The results include those changes, while the structures and the relaxation that follows a capture are the first cell's. Any other charge takes the change of the nearest one that was repeated. Counting from the valence-band top, the first cell alone gave (+1/0) at 0.26 eV; (0/−1) at 0.77 eV; (−1/−2) at 1.34 eV. A still larger cell might move (+2/+1) and (+1/0) by up to as much again, either way.", "At a charge of +1, it has 4 As at 2.40 to 2.45 Å, where Al had 4 As at 2.45 Å. At a charge of 0, with one unpaired electron and 46% of the atoms' spin on one Pt, it has 4 As at 2.41 to 2.46 Å, where Al had 4 As at 2.45 Å. At a charge of +2, with one unpaired electron and 37% of the atoms' spin on one Pt, it has 4 As at 2.43 Å, where Al had 4 As at 2.45 Å. At a charge of −1, it has 4 As at 2.42 Å, where Al had 4 As at 2.45 Å. At a charge of −2, with one unpaired electron and 51% of the atoms' spin on one Pt, it has 4 As at 2.42 Å, where Al had 4 As at 2.45 Å.", "These energies put the crystal 3 meV per atom above its competing phases of other formulas, which is within the functional's error, so it is taken as level with them, which narrows the chemical potentials' range or fixes them.", "At a charge of −1 the defect can capture a hole from the valence-band top, which frees 0.85 eV. The atoms then move, by 3.6 amu^½ Å in mass-weighted distance, and give 0.19 eV to phonons. Of that relaxation, 0.02 eV is the correction for the cell's size, mostly for the ions' polarisation beyond it. The motion and its forces are only those within the cell. By the forces that set off that motion, the phonons' mean energy is 19 meV. Any error in HSE06's gap passes into these energies. This isn't the light of a transition within Pt's own d or f shells, which wasn't calculated. In our tests of an earlier version of this method in GaN, emission peaks were 0.15 to 0.9 eV too low, or 4 to 26% of its gap. In r²SCAN a larger supercell with four k-points makes the relaxation energy 58% lower. With those four the defect's level is a partly filled band, which can hide a real Jahn–Teller distortion, so that cell's value may itself be too low. Neither cell's value is known to be right. This capture's own is the first cell's, so it and the distance, Huang–Rhys factor, barrier and emission that go with it can't be trusted. The zero-phonon line doesn't depend on it.", "Where Pt has a partly filled d or f shell, its levels are less sure, since r²SCAN misplaces such a shell. The spin isn't settled, since in the first supercell, with two unpaired electrons the charge of +1 lies only about 0.08 eV higher than with none; and with three unpaired electrons the charge of 0 lies only about 0.05 eV higher than with one; and with two unpaired electrons the charge of −1 lies only about 0.01 eV higher than with none. That near the valence-band top, and at so high a charge, (+2/+1) may not lie in the gap at all, given the error of the correction for the cell's size. No sure result came of the search for a distortion that traps a hole at a charge of −1, so a lower state at a charge of 0 may have been missed.", "At a charge of +3, where it isn't stable, the last carriers may be the band's own, which only so small a cell holds near the defect. The level (+2/+1) lies inside r²SCAN's own valence band, and would leave the gap if it moved with that edge to HSE06's.", "The chemical potentials rest on energies at 0 K in r²SCAN, by our DFT code, of the elements, the host and any competing phases, each relaxed within its symmetry and searched for lower magnetic states in small cells. Those phases were picked from lists of known and predicted crystals by earlier calculations and learned potentials' estimates, so one may have been missed. Unmeasured cells that seem to be only the host with a little of the guest weren't counted."], "on HSE06": ["Our DFT code then relaxed the perfect cell and ten of the defect's structures in HSE06, on the same lattice. The perfect cell's atoms hardly moved. The valence-band top and the gap of 1.67 eV are HSE06's by our DFT code for the crystal's own cell, whose atoms were relaxed likewise, but on a k-mesh and with its symmetry kept. That hardly changed the gap.", "At each structure's end our DFT code searched for a lower electronic state, with the net spin free. The atoms were held in that search, so it can miss a state that is lower only once they have moved. For the states that count it found none more than 0.03 eV lower.", "With r²SCAN, VASP also relaxed the states that are stable or nearly so in a larger supercell, of 96 atoms whose images lie 13.9 Å apart, and corrected them likewise. That changed their energies by −0.50 eV at +2, −0.22 eV at +1, −0.04 eV at 0, +0.04 eV at −1, −0.01 eV at −2 and +0.03 eV at −3. In that cell they and the perfect crystal were last relaxed with four k-points in place of one, which by itself changed their energies by up to 0.16 eV. HSE06 wasn't run in that cell, and its energies at those charges are given the same changes. A still larger cell might move a level by up to as much again, either way. Any other charge takes the change of the nearest one that was repeated.", "As the Fermi level rises through the gap, the defect's charge goes from +1 to 0, then −1, then −2. (+1/0) lies 0.39 eV above the valence-band top and 1.28 eV below the conduction-band bottom. (0/−1) lies 0.80 eV above the valence-band top and 0.88 eV below the conduction-band bottom. (−1/−2) lies 1.34 eV above the valence-band top and 0.33 eV below the conduction-band bottom.", "Counting from the valence-band top, the study from r²SCAN's energies, in the same gap, has (+2/+1) at 0.08 eV; (+1/0) at 0.45 eV; (0/−1) at 0.85 eV; (−1/−2) at 1.30 eV.", "At a charge of +1, it has 4 As at 2.40 to 2.44 Å, where Al had 4 As at 2.45 Å. At a charge of 0, with one unpaired electron and 35% of the atoms' spin on one Pt, it has 4 As at 2.40 to 2.45 Å, where Al had 4 As at 2.45 Å. At a charge of −1, it has 4 As at 2.42 Å, where Al had 4 As at 2.45 Å. At a charge of −2, with one unpaired electron and 41% of the atoms' spin on one Pt, it has 4 As at 2.42 Å, where Al had 4 As at 2.45 Å.", "The defect's own relaxation in HSE06 gained 0.01 eV at +3, 0.01 eV at +2, 0.01 eV at +1, 0.00 eV at 0, 0.00 eV at −1, 0.00 eV at −2 and 0.00 eV at −3.", "At a charge of 0 the defect can capture an electron from the conduction-band bottom, which frees 0.88 eV. The atoms then move, by 4.0 amu^½ Å in mass-weighted distance, and give 0.17 eV to phonons, so the emission peaks at 0.71 eV. Of that relaxation, 0.03 eV is the correction for the cell's size, mostly for the ions' polarisation beyond it. The motion and its forces are only those within the cell. By the forces that set off that motion, the phonons' mean energy is 20 meV, and so the Huang–Rhys factor is 8.4. That makes the band 0.14 eV wide at half its height in the cold, and 0.23 eV at 300 K. The two states' parabolas cross 0.74 eV up, which is the classical barrier to capture without light. Any error in HSE06's gap passes into these energies. Stiff modes rule the phonons' mean energy, so the Huang–Rhys factor is a lower bound. This isn't the light of a transition within Pt's own d or f shells, which wasn't calculated. This hybrid's light, as it's calculated here, wasn't checked against measurement.", "Where Pt has a partly filled d or f shell, its levels are less sure, since its starting structures and spins come from semilocal functionals, and a hybrid too can misplace such a shell. No sure result came of the search for a distortion that traps a hole at a charge of −1, so a lower state at a charge of 0 may have been missed."], "on DD-RSH-CAM": ["Our DFT code then relaxed the perfect cell and ten of the defect's structures in DD-RSH-CAM, on the same lattice. The perfect cell's atoms moved by up to 0.01 Å, which gained 0.01 eV, and the defect's structures were given the same moves beforehand. The valence-band top and the gap of 1.89 eV are DD-RSH-CAM's by our DFT code for the crystal's own cell, whose atoms were relaxed likewise, but on a k-mesh and with its symmetry kept. That widened the gap by 0.01 eV. DD-RSH-CAM's share of exact exchange falls from 100% at short range to 9% at long range, which is the inverse of the crystal's electronic permittivity, and is half way between at 0.4 Å.", "At each structure's end our DFT code searched for a lower electronic state, with the net spin free. The atoms were held in that search, so it can miss a state that is lower only once they have moved. For the states that count it found none more than 0.03 eV lower.", "With r²SCAN, VASP also relaxed the states that are stable or nearly so in a larger supercell, of 96 atoms whose images lie 13.9 Å apart, and corrected them likewise. That changed their energies by −0.50 eV at +2, −0.22 eV at +1, −0.04 eV at 0, +0.04 eV at −1, −0.01 eV at −2 and +0.03 eV at −3. In that cell they and the perfect crystal were last relaxed with four k-points in place of one, which by itself changed their energies by up to 0.16 eV. DD-RSH-CAM wasn't run in that cell, and its energies at those charges are given the same changes. A still larger cell might move a level by up to as much again, either way. Any other charge takes the change of the nearest one that was repeated.", "As the Fermi level rises through the gap, the defect's charge goes from +2 to +1, then 0, then −1, then −2. (+2/+1) lies 0.00 eV above the valence-band top and 1.89 eV below the conduction-band bottom. (+1/0) lies 0.44 eV above the valence-band top and 1.46 eV below the conduction-band bottom. (0/−1) lies 0.84 eV above the valence-band top and 1.05 eV below the conduction-band bottom. (−1/−2) lies 1.38 eV above the valence-band top and 0.51 eV below the conduction-band bottom.", "Counting from the valence-band top, the study from r²SCAN's energies, in HSE06's gap of 1.7 eV, has (+2/+1) at 0.08 eV; (+1/0) at 0.45 eV; (0/−1) at 0.85 eV; (−1/−2) at 1.30 eV. That puts (+2/+1) 1.59 eV, (+1/0) 1.22 eV, (0/−1) 0.83 eV and (−1/−2) 0.37 eV below HSE06's conduction-band bottom.", "At a charge of +1, it has 4 As at 2.40 to 2.43 Å, where Al had 4 As at 2.45 Å. At a charge of +2, with one unpaired electron and 54% of the atoms' spin on one Pt and two As, it has 4 As at 2.42 Å, where Al had 4 As at 2.45 Å. At a charge of 0, with one unpaired electron and 35% of the atoms' spin on one Pt, it has 4 As at 2.40 to 2.45 Å, where Al had 4 As at 2.45 Å. At a charge of −1, it has 4 As at 2.42 Å, where Al had 4 As at 2.45 Å. At a charge of −2, with one unpaired electron and 42% of the atoms' spin on one Pt, it has 4 As at 2.42 Å, where Al had 4 As at 2.45 Å.", "The defect's own relaxation in DD-RSH-CAM gained 0.00 eV at +3, 0.01 eV at +2, 0.01 eV at +1, 0.01 eV at 0, 0.01 eV at −1, 0.00 eV at −2 and 0.00 eV at −3.", "At a charge of 0 the defect can capture an electron from the conduction-band bottom, which frees 1.05 eV. The atoms then move, by 4.3 amu^½ Å in mass-weighted distance, and give 0.17 eV to phonons, so the emission peaks at 0.88 eV. Of that relaxation, 0.02 eV is the correction for the cell's size, mostly for the ions' polarisation beyond it. The motion and its forces are only those within the cell. By the forces that set off that motion, the phonons' mean energy is 20 meV, and so the Huang–Rhys factor is 8.4. That makes the band 0.14 eV wide at half its height in the cold, and 0.23 eV at 300 K. The two states' parabolas cross 1.1 eV up, which is the classical barrier to capture without light. Any error in DD-RSH-CAM's gap passes into these energies. Stiff modes rule the phonons' mean energy, so the Huang–Rhys factor is a lower bound. This isn't the light of a transition within Pt's own d or f shells, which wasn't calculated. This hybrid's light, as it's calculated here, wasn't checked against measurement.", "Where Pt has a partly filled d or f shell, its levels are less sure, since its starting structures and spins come from semilocal functionals, and a hybrid too can misplace such a shell. That near the valence-band top, and at so high a charge, (+2/+1) may not lie in the gap at all, given the error of the correction for the cell's size. No sure result came of the search for a distortion that traps a hole at a charge of −1, so a lower state at a charge of 0 may have been missed."]}, "run_times": ["HSE06 single point, with a search for lower states, in our DFT code, 2 runs (48 atoms): 112 to 146 s each on 8 vCPUs (AMD EPYC).", "HSE06 relaxation, with a search for lower states, in our DFT code, 11 runs (48 atoms): 74 to 757 s each on 8 vCPUs (AMD EPYC, Intel Xeon).", "HSE06 band edges of the host in our DFT code, 2 runs (8 atoms): 8 to 12 s each on 16 vCPUs (AMD EPYC).", "HSE06 relaxation of the host's own cell in our DFT code (8 atoms): 14 s on 8 vCPUs (AMD EPYC).", "DD-RSH-CAM single point, with a search for lower states, in our DFT code, 2 runs (48 atoms): 151 to 524 s each on 8 vCPUs (Intel Xeon).", "DD-RSH-CAM relaxation, with a search for lower states, in our DFT code, 11 runs (48 atoms): 177 to 971 s each on 8 vCPUs (AMD EPYC, Intel Xeon).", "DD-RSH-CAM band edges of the host in our DFT code, 2 runs (8 atoms): 10 to 13 s each on 16 vCPUs (AMD EPYC).", "DD-RSH-CAM relaxation of the host's own cell in our DFT code (8 atoms): 29 s on 8 vCPUs (Intel Xeon).", "HSE06 single point of a reference in our DFT code, 2 runs (1 atoms): 9 s each on 8 vCPUs (AMD EPYC).", "r²SCAN single point, with a search for lower states, in our DFT code, 6 runs (48 atoms): 40 to 243 s each on 8 vCPUs (AMD EPYC, Intel Xeon).", "r²SCAN single point of a reference in our DFT code, 2 runs (1 atoms): 3 s each on 8 vCPUs (AMD EPYC).", "G₀W₀ of the host in our DFT code (8 atoms): 32 s on 16 vCPUs (Intel Xeon).", "G₀W₀ of a doped supercell in our DFT code, 2 runs (48 atoms): 88 to 89 s each on 16 vCPUs (AMD EPYC)."]}